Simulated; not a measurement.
{"formula": "Cu2TcBr6", "space_group": "R-3", "property": "magnetocrystalline anisotropy and orbital moments", "method": {"name": "r²SCAN with spin–orbit coupling, in the projected form, by second variation", "program": "dft", "known_error": "On insulators with first-row d³ or high-spin d⁵ ions in our tests, it missed the measured anisotropy by up to 0.35 meV per magnetic atom. On eight of those in the DFT code, second variation missed by up to 0.13 meV, which was half of that crystal's measured value, and gave the wrong sign for one with a tiny anisotropy. r²SCAN has no unique form for spins that can tilt. On 60 random magnets with small cells, in the DFT code but with older PAW data and coarser k-meshes, the spin–orbit part in its multicollinear form, which we trust less, differed from the projected form's by a median of 21%, and had the other sign for 6. In the projected form, second variation came within 10% of self-consistent runs for 56 of the 58 of those that had both."}, "notes": ["These values belong to the calculated collinear order, which may well not be the real one, and another order would have others.", "With 4d and 5d ions we have set three insulators against measurements, whose sizes are uncertain by a factor of two or three. For SrRu₂O₆ and NaOsO₃ r²SCAN gave the measured easy axis, but a smaller size, by up to about five times, or fifteen with canting left out. For (NH₄)₂ReF₆, with rubidium standing in for its ammonium, it gave about twice the size that a powder's susceptibility suggests, and the other sign.", "The anisotropy is for 0 K, and includes the dipolar energy. We haven't tested the orbital moments against measurements.", "The remaining notes are on the crystal's structure and ground state.", "Without a U, the gap in r²SCAN+rVV10 of a compound with moments on an open d shell can be several times too narrow.", "r²SCAN+rVV10 can choose the wrong magnetic order, or give one to a crystal that really has none."], "caution": "Some of these results are doubtful; see the notes after them.", "values": {"anisotropy_constant_MJ_per_m3": 0.042, "anisotropy_energy_meV_per_magnetic_atom": 0.059, "easy_axis": "[1 0.55 −0.60]", "hard_axis": "[1 0.43 0.16]", "direction_is_clear_of_the_known_error": false, "orbital_moments_μB": {"spins along [1 0.55 −0.60]": {"Cu": 0.004, "Tc": 0.034, "Br": 0.003}, "spins along [0.06 1 0.02]": {"Cu": 0.002, "Tc": 0.048, "Br": 0.002}}}, "structure": {"cell": {"a": 6.541, "c": 18.282}, "sites": [["Cu", "6c", 0, 0, 0.2599], ["Tc", "3a", 0, 0, 0], ["Br", "18f", 0.0191, 0.322, 0.0812]], "relaxed_in": "r²SCAN+rVV10", "starting_structure": "a calculated one, made by putting other elements into a structure from the Materials Project or the Crystallography Open Database and relaxing it with the learned potential PET-OMat"}, "ground_state": {"method": "r²SCAN+rVV10", "program": "dft", "energy_above_hull_meV_per_atom": 0, "magnetic_order": "antiferromagnetic"}, "notes_on_the_results": {"notes": ["In the calculated order, spins are opposed in 2/3 of the Tc–Tc pairs at 6.54 Å and in 2/3 at 7.17 Å. The real crystal's pattern can be another.", "Spin–orbit coupling is added to the collinear state by second variation. In r²SCAN the spin moments within atomic spheres are Tc ±2.07 μB. Without spin–orbit coupling, and on a rough k-mesh, the gap is about 0.7 eV.", "The easiest direction comes out as [1 0.55 −0.60]. Spins along [0.06 1 0.02] cost 0.059 meV per magnetic atom more, and along [1 0.43 0.16], the hardest, 0.083. The barrier between the first two is K = 0.042 MJ/m³, to within about 0.002 from the k-points and their smearing. In our tests on insulators semilocal functionals have missed by as much as this K, so which direction is easiest is in some doubt. The order has less symmetry than the crystal, and this is for the domain whose spins are reversed by the shortest step along [110] and kept by that along b.", "In meV per magnetic atom, the energy along [0.06 1 0.02] less that along [1 0.55 −0.60] is made of +0.064 from spin–orbit coupling in second variation and −0.005 from the dipolar fields between the atoms (without a sample's shape). Half the change in each element's spin–orbit energy is Cu +0.280, Tc +0.088, Br −0.301. That splits what two elements cause together equally between them, and would add up to the first part if second order were exact.", "Orbital moments are means over a site's atoms, projected on orthogonalised (Löwdin) atomic orbitals, in second variation, and positive where parallel to the atom's spin.", "The elements' parts nearly cancel, so second variation may be far off a self-consistent result.", "The dipolar part is summed over the spin density of the run without spin–orbit coupling. It leaves out each atom's field on itself, taking an atom to be all the points that lie nearest to it.", "In its projected form, r²SCAN sees the spin density only along the direction that is being tested, so a tilt of the spins away from that direction has no exchange field.", "The finest k-mesh has 256 points, with a smearing of 0.05 eV. The directions are compared by their free energies at that smearing. The PAW data and the cutoff, of 528 eV, are the defaults of the DFT code.", "The remaining notes are on the crystal's structure and ground state.", "A non-collinear magnetic order, of which none was calculated, is likely to be lower.", "In its magnetic order, a distortion strains the crystal by up to 0.2% and shifts atoms by up to 0.01 Å, which is averaged out in the structure that is given."]}, "run_times": {"this_property": ["r²SCAN single point (18 atoms, 32 k-points, spin-polarised): 18 s on 8 vCPUs (Intel Xeon).", "NumPy and SciPy, dipolar sum over the spin density: 10 s on 8 vCPUs (Intel Xeon).", "r²SCAN single point with force-theorem magnetic anisotropy, continued from the converged state, 2 runs (18 atoms, 32 k-points, spin-polarised): 69 s and 4.3 min (256-point k-mesh for the non-self-consistent bands) on 8 vCPUs (Intel Xeon).", "Together these used 47 vCPU-minutes."]}}